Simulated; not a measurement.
{"formula": "Mg5MnS6", "space_group": "C2/m", "property": "electronic permittivity and Born charges", "method": {"name": "HSE06 perturbation theory, with the ions held, on the structure from r²SCAN, in its magnetic order and averaged over that order's domains", "program": "dft", "known_error": "In our tests of HSE06 on 15 magnetic insulators, beside four in which it gave no value or didn't finish, the electronic permittivity was typically 6% from the measured one, and no crystal's mean error was much over 10%, except in two compounds of Eu, whose values were 20 and 51% too high."}, "notes": ["The indices and the reflectance, at normal incidence, hold well below the gap and above the vibrations, and the polarisability is by Clausius and Mossotti's relation. A single permittivity is a mean over directions, and the single index and the reflectance follow from the mean electronic permittivity. The principal indices are listed lowest first, and the birefringence is their spread.", "Tensors have x along a and y in the plane of a and b, and a Born tensor is that of the atom at its site's listed position, with a row for each direction of the field. An element's sites are numbered in the structure's order.", "The structure's stability wasn't tested in HSE06.", "The remaining notes are on the crystal's structure and ground state.", "r²SCAN can choose the wrong magnetic order, or give one to a crystal that really has none."], "caution": "Some of these results are doubtful; see the notes after them.", "structure": {"cell": {"a": 6.372, "b": 11.037, "c": 6.371, "beta": 109.47}, "sites": [["Mg", "2a", 0, 0, 0], ["Mg", "4g", 0, 0.3338, 0], ["Mg", "4h", 0, 0.1668, 0.5], ["Mn", "2d", 0, 0.5, 0.5], ["S", "4i", 0.2499, 0, 0.7498], ["S", "8j", 0.25, 0.3333, 0.7499]], "relaxed_in": "r²SCAN", "starting_structure": "a calculated one from the Alexandria database"}, "values": {"electronic_permittivity": 5.24, "refractive_index": 2.29, "principal_refractive_indices": [2.288, 2.29, 2.291], "birefringence": 0.002, "reflectance_below_the_gap": 0.154, "electronic_polarisability_Å3_per_formula_unit": 29.5, "electronic_permittivity_tensor": [[5.25, 0, 0], [0, 5.24, 0], [0, 0, 5.24]], "born_charges_e": [{"site": "Mg1", "mean": 2.38, "tensor": [[2.43, 0, -0.01], [0, 2.25, 0], [-0.01, 0, 2.46]]}, {"site": "Mg2", "mean": 2.38, "tensor": [[2.3, 0, 0], [0, 2.39, 0], [0.01, 0, 2.47]]}, {"site": "Mg3", "mean": 2.32, "tensor": [[2.37, 0, 0], [0, 2.38, 0], [0, 0, 2.21]]}, {"site": "Mn", "mean": 2.48, "tensor": [[2.49, 0, 0], [0, 2.49, 0], [0.01, 0, 2.45]]}, {"site": "S1", "mean": -2.37, "tensor": [[-2.43, 0, 0.08], [0, -2.32, 0], [0.08, 0, -2.37]]}, {"site": "S2", "mean": -2.38, "tensor": [[-2.35, 0.07, -0.04], [0.03, -2.41, 0.07], [-0.04, 0.07, -2.38]]}]}, "ground_state": {"method": "r²SCAN", "program": "dft", "energy_above_hull_meV_per_atom": 13, "magnetic_order": "antiferromagnetic"}, "notes_on_the_results": {"notes": ["Those differ slightly, which adds to the error of any difference between the runs, and can by itself fail a check.", "The field's k-mesh was a little too coarse. So HSE06's response is corrected by half of the change that PBEsol+U shows from that mesh to a converged one, since HSE06's electronic permittivity changed by about that share in our tests. Uncorrected, the mean electronic permittivity is 5.16.", "The remaining notes are on the crystal's structure and ground state.", "Without a U, the gap in r²SCAN of a compound with moments on an open d shell can be several times too narrow."]}, "run_times": {"this_property": ["HSE06 single point (24 atoms, 12 k-points, spin-polarised): 23 s on 16 vCPUs (AMD EPYC).", "HSE06 DFPT permittivity and Born charges with their ground state (24 atoms, 12 k-points, spin-polarised): 19 min on 32 vCPUs (Intel Xeon).", "PBEsol+U single point (24 atoms, 24 k-points, spin-polarised): 22 s on 4 vCPUs (Intel Xeon).", "PBEsol+U single point (24 atoms, 108 k-points, spin-polarised): 17 s on 16 vCPUs (AMD EPYC).", "PBEsol+U single point with band energies, 3 runs (24 atoms, 108 k-points, spin-polarised): from 15 s (bands at 15 k-points) to 75 s (bands at 107 k-points) on 16 vCPUs, summing to 2.5 min.", "PBEsol+U DFPT permittivity and Born charges with their ground state (24 atoms, 12 k-points, spin-polarised): 1.9 min on 16 vCPUs (Intel Xeon).", "PBEsol+U DFPT permittivity and Born charges with their ground state (24 atoms, 50 k-points, further k-points of its own for the field's response, spin-polarised): 3.8 min on 16 vCPUs (Intel Xeon).", "Together these used 13 vCPU-hours."]}}